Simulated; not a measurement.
{"formula": "Rb5Li6B11O22", "space_group": "C2", "property": "relaxed structure and ground state", "method": {"name": "r²SCAN", "program": "VASP 6.6.1", "in_general": "The crystal is relaxed with density functional theory in VASP, a plane-wave PAW code, using r²SCAN, a meta-GGA functional, with spin. DFT starts from a learned potential's guess (PET-MAD or PET-OMat) where that lies near the starting structure, and from the starting structure too where the guess goes far. A few collinear magnetic orders are tried wherever a moment survives, and the relaxation keeps the starting symmetry unless such an order lowers it. All this is at 0 K, for perfectly ordered crystals, without zero-point energy, spin–orbit coupling, a Hubbard U or long-range dispersion forces. VASP gives the energies, forces and stresses, and our own optimiser moves the atoms and the cell, with the stress corrected for the finite cutoff."}, "values": {"volume_Å3_per_atom": 12.4, "density_g_per_cm3": 2.86, "formation_energy_eV_per_atom": -2.501, "cohesive_energy_eV_per_atom": 5.74, "band_gap_eV": 4.97, "least_direct_gap_eV": 5.11, "magnetic_order": "none"}, "structure": {"cell": {"a": 11.648, "b": 7.112, "c": 13.785, "beta": 107.1}, "sites": [["Rb", "2a", 0, 0, 0], ["Rb", "4c", 0.1792, 0.1459, 0.7871], ["Rb", "4c", 0.2016, 0.3392, 0.4112], ["Li", "4c", 0.0811, 0.5252, 0.5945], ["Li", "4c", 0.2071, 0.3139, 0.0458], ["Li", "4c", 0.2266, 0.6768, 0.7679], ["B", "2b", 0, 0.1486, 0.5], ["B", "4c", 0.0051, 0.8544, 0.4095], ["B", "4c", 0.0138, 0.7163, 0.7651], ["B", "4c", 0.0474, 0.4186, 0.1637], ["B", "4c", 0.1468, 0.5622, 0.9259], ["B", "4c", 0.1564, 0.9091, 0.3163], ["O", "2b", 0, 0.3371, 0.5], ["O", "2b", 0, 0.7472, 0.5], ["O", "4c", 0.0463, 0.045, 0.589], ["O", "4c", 0.0504, 0.5333, 0.2454], ["O", "4c", 0.0639, 0.4143, 0.915], ["O", "4c", 0.0639, 0.7498, 0.6811], ["O", "4c", 0.0689, 0.8639, 0.2257], ["O", "4c", 0.1195, 0.7114, 0.8583], ["O", "4c", 0.1302, 0.8764, 0.4067], ["O", "4c", 0.1395, 0.3142, 0.1584], ["O", "4c", 0.2375, 0.4808, 0.6832], ["O", "4c", 0.2496, 0.0582, 0.001]], "relaxed_in": "r²SCAN", "starting_structure": "a measured one from the Crystallography Open Database", "before_relaxation": {"space_group": "C2", "cell": {"a": 11.625, "b": 7.101, "c": 13.744, "beta": 106.87}, "sites": [["Rb", "2a", 0, 0, 0], ["Rb", "4c", 0.1758, 0.1466, 0.7871], ["Rb", "4c", 0.2034, 0.3501, 0.4114], ["Li", "4c", 0.0799, 0.5226, 0.5963], ["Li", "4c", 0.2077, 0.3151, 0.0458], ["Li", "4c", 0.2266, 0.6755, 0.7673], ["B", "2b", 0, 0.1541, 0.5], ["B", "4c", 0.0058, 0.8561, 0.4099], ["B", "4c", 0.0134, 0.7168, 0.7655], ["B", "4c", 0.048, 0.4195, 0.1646], ["B", "4c", 0.1471, 0.5635, 0.9269], ["B", "4c", 0.1573, 0.9113, 0.3168], ["O", "2b", 0, 0.3392, 0.5], ["O", "2b", 0, 0.7504, 0.5], ["O", "4c", 0.0457, 0.0479, 0.5894], ["O", "4c", 0.0498, 0.5354, 0.2453], ["O", "4c", 0.0629, 0.416, 0.9139], ["O", "4c", 0.0642, 0.7543, 0.6813], ["O", "4c", 0.0698, 0.8657, 0.225], ["O", "4c", 0.1184, 0.7156, 0.8587], ["O", "4c", 0.1306, 0.8768, 0.4061], ["O", "4c", 0.14, 0.3174, 0.1591], ["O", "4c", 0.2362, 0.4804, 0.6836], ["O", "4c", 0.2495, 0.0596, 0.0011]]}}, "measured": ["Measured at 153 K: a = 11.625 Å, b = 7.101 Å, c = 13.744 Å and β = 106.87° (Yang et al., Crystal Growth & Design, 2011; COD 4500907). The relaxed volume is 0.5% larger. In the measured cell, the relaxed fractional coordinates put every atom within 0.07 Å of its measured place."], "notes_on_the_results": {"notes": ["Relaxed Rb₅Li₆B₁₁O₂₂: space group C2, 44 atoms in the primitive cell, 12.40 Å³ per atom, 2.86 g/cm³", "Neighbours: Rb1 and Rb2 have 10 O at 2.81 to 3.48 Å and 2 Li at 3.21 to 3.40 Å [more O from 3.77 Å]. Rb3 has 9 O at 2.71 to 3.39 Å and 1 Li at 3.06 Å [1 more O at 3.57 Å]. Li1 has 4 O at 1.90 to 2.09 Å [LiO₄, with angles of 71 to 146°]. Li2 has 5 O at 1.94 to 2.19 Å. Li3 has 4 O at 1.85 to 2.02 Å [LiO₄, with angles of 72 to 133°]. B1, B4, B5 and B6 have 3 O at 1.32 to 1.43 Å. B2 and B3 have 4 O at 1.45 to 1.50 Å. O1, O10, O11 and O12 have 1 B at 1.32 to 1.34 Å, 2 Li at 1.85 to 2.03 Å and 2 Rb at 2.89 to 3.21 Å. O2 and O6 have 2 B at 1.46 to 1.48 Å (118 to 121° apart) and 2 Li at 1.99 to 2.09 Å. O3, O4 and O9 have 2 B at 1.38 to 1.49 Å (116 to 123° apart) and 2 Rb (1 at 2.71 to 2.81 and 1 at 3.28 to 3.40 Å). O5 has 2 B at 1.41 and 1.43 Å (120° apart), 1 Li at 2.19 Å and 2 Rb at 3.15 and 3.33 Å. O7 has 2 B at 1.40 and 1.45 Å (115° apart) and 3 Rb (1 at 3.13, 1 at 3.37 and 1 at 3.48 Å). O8 has 2 B at 1.39 and 1.50 Å (124° apart), 2 Li at 2.02 and 2.19 Å and 2 Rb at 3.38 and 3.40 Å. The shortest Li–B distance is 2.38 Å, Li–Li 2.64 Å and Rb–B 3.25 Å.", "Formation energy: −2.501 eV per atom, from bcc Rb (space group Im-3m), bcc Li (space group Im-3m), α-rhombohedral B (space group R-3m) and O₂ molecules.", "Magnetism: no moments survive from a start with parallel spins.", "Band gap (r²SCAN): 4.97 eV, indirect, from a point near k = (0, 0.67, 0) to Γ. The least direct gap is 5.11 eV, at Γ. Here k is in the reciprocal axes of the conventional cell."]}, "run_times": {"this_calculation": ["The learned potential PET-MAD, first guess at the structure, which DFT may not use (44 atoms): 37 s on 4 vCPUs (Intel Xeon).", "VASP, r²SCAN single point, 2 runs (44 atoms): 32 min (42 k-points) and 52 min (15 k-points, spin-polarised, light settings) on 16 vCPUs (AMD EPYC).", "The learned potential PET-OMat, finite-difference Hessian to precondition DFT's relaxation (44 atoms): 19 s on 4 vCPUs (AMD EPYC).", "VASP, r²SCAN relaxation (44 atoms, 15 k-points, 5 steps): 50 min on 16 vCPUs (AMD EPYC).", "VASP, r²SCAN single point with band energies (44 atoms, 24 k-points, bands at 68 k-points): 37 min on 16 vCPUs (AMD EPYC).", "Together these used 46 vCPU-hours."]}}